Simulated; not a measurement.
{"formula": "SrRh4Sb12", "space_group": "Im-3", "property": "Mössbauer parameters", "of": {"nucleus": "121Sb"}, "method": {"name": "r²SCAN", "program": "dft", "known_error": "In our tests its isomer shifts missed 16 measured ones by 0.5 mm/s on average, and its quadrupole couplings missed 83 measured ones of various elements, three of them Sb's, by 10% in the median."}, "notes": ["The parameters are for atoms at rest. Velocities are for the γ ray of 37.13 keV. The coupling is eQVzz, for the ground level's tabulated quadrupole moment Q of −543 mb (Stone, IAEA, INDC(NDS)-0833, 2021).", "The isomer shift is against InSb, from the density at the nucleus by a straight line that is fitted to the measured shifts of 16 sites. In our tests that line put InSb itself at +0.47 mm/s, and not at zero. How well it ranks similar crystals hasn't been tested.", "Spin–orbit coupling is left out, which can move the gradients at and beside Sb. In our tests it moved some heavy elements' by next to nothing, and Bi's in Bi₂Se₃ by over half."], "values": {"sites": {"Sb": {"isomer_shift_mm_per_s": -0.83, "quadrupole_coupling_mm_per_s": 5.84, "Vzz_1e21_V_per_m2": -13.3, "asymmetry": 0.44, "Vzz_axis": "along ⟨100⟩"}}}, "structure": {"cell": {"a": 9.401}, "sites": [["Sr", "2a", 0, 0, 0], ["Rh", "8c", 0.25, 0.25, 0.25], ["Sb", "24g", 0, 0.1562, 0.3411]], "relaxed_in": "r²SCAN", "starting_structure": "a calculated one from the Alexandria database"}, "ground_state": {"method": "r²SCAN", "program": "dft", "energy_above_hull_meV_per_atom": 38, "magnetic_order": "none"}, "notes_on_the_results": {"notes": ["By Löwdin's projections, Sb's valence shell holds 1.68 s and 3.26 p electrons, of which the p orbital along the axis of Vzz holds 1.16 electrons, and the two across it 1.05 each on average. These counts move charge from anions to cations, so they compare only between sites with like neighbours, and to about 0.03 electron. In our tests an imbalance of under 0.2 electron followed the gradient poorly. In a few test crystals an s electron was worth about −19 mm/s of shift, and a p electron +1."]}, "run_times": {"this_property": ["r²SCAN single point with electric field gradients (17 atoms, 8×8×8 k-mesh): 19 s on 16 vCPUs (AMD EPYC).", "r²SCAN single point with electric field gradients (17 atoms, 6×6×6 k-mesh): 16 s on 4 vCPUs (AMD EPYC).", "r²SCAN single point (17 atoms, 6×6×6 k-mesh): 25 s on 4 vCPUs (AMD EPYC).", "Together these used 7.8 vCPU-minutes."]}}